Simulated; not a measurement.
{"formula": "V6CoGe", "space_group": "Pm-3", "property": "orbital make-up of the electronic states", "method": {"name": "r²SCAN, with Löwdin's projections of the states", "program": "our DFT code", "known_error": "In our tests on 61 crystals, our DFT code and VASP agreed within 0.05 eV on a centre and 1 point on a share nine times in ten, but another choice of orbitals often changes a share by 10 to 60% of itself, and typically moves a centre by 0.1 eV, or by 0.3 for an early metal's d and 0.7 for a metal's p."}, "notes": ["Our DFT code projects the states on free atoms' orbitals, made orthogonal by Löwdin's method, and our own script averages over energy, so counts and shares are approximate.", "A shell's centre is the mean energy of the middle 80% of its filled states, over all its element's atoms, and its marks are the means around their 10% and 90% points. Its count includes its share of the bonds, so a formally empty shell has one too.", "Energies are from the Fermi level, and states are counted down to −12 eV, or −17 for V 3d, Ge 4s and Ge 4p. A shell may have gaps between its marks, so its centre is a mean and needn't be a level. Weight in a distant band can pull a mark far out, and the centre too.", "Densities of states are of both spins, and are converged to about 5%, except beside narrow peaks and in dips. Those at the Fermi level are averaged over about 0.1 eV, so beside a steep edge they take in its tail.", "The rest of the states lies in shells that aren't named, such as most elements' outer s, or in no orbital, as between the atoms. Most metals' empty p shells aren't projected on, so their neighbours' counts and shares take in part of that weight.", "The remaining notes are on the crystal's structure and ground state.", "r²SCAN puts the magnetic metals Cr, Fe and Co too low in energy beside many of their compounds, so one that has been made can seem unstable, most of all where that element is among its competing phases.", "r²SCAN can give a metal moments that are too large, or that the real one lacks, and can choose the wrong order."], "caution": "The crystal's structure or ground state is in some doubt; see the notes after the results.", "structure": {"cell": {"a": 4.683}, "sites": [["V", "6f", 0.2432, 0, 0.5], ["Co", "1a", 0, 0, 0], ["Ge", "1b", 0.5, 0.5, 0.5]], "relaxed_in": "r²SCAN", "starting_structure": "a calculated one, made by putting other elements into a structure from the Materials Project or the Crystallography Open Database and relaxing it with the learned potential PET-OMat"}, "values": {"filled_shells": {"V 3d": {"electrons_per_atom": 4.0, "centre_eV": -1.79, "lower_mark_eV": -3.8, "upper_mark_eV": -0.4}, "Co 3d": {"electrons_per_atom": 7.7, "centre_eV": -2.48, "lower_mark_eV": -3.5, "upper_mark_eV": -1.0}, "Ge 4s": {"electrons_per_atom": 1.3, "centre_eV": -9.97, "lower_mark_eV": -10.5, "upper_mark_eV": -6.4}, "Ge 4p": {"electrons_per_atom": 3.2, "centre_eV": -4.01, "lower_mark_eV": -5.6, "upper_mark_eV": -1.9}}, "states_at_the_fermi_level_per_eV_per_atom": 1.25, "mean_states_per_eV_per_atom_in_ranges_from_the_fermi_level": {"−1.5 to 0 eV": 1.17, "−0.3 to 0 eV": 1.0, "0 to 0.3 eV": 1.31, "0 to 1.5 eV": 0.94}, "shares_at_the_fermi_level_percent": {"V 3d": 81, "Co 3d": 7, "Ge 4p": 2, "the rest": 10}, "states_at_the_fermi_level_per_eV_per_atom_of_its_element": {"V 3d": 1.35, "Co 3d": 0.72, "Ge 4s": 0.029, "Ge 4p": 0.17}}, "ground_state": {"method": "r²SCAN", "program": "our DFT code", "energy_above_hull_meV_per_atom": 39, "magnetic_order": "antiferromagnetic"}, "notes_on_the_results": {"notes": ["Within 1.5 eV of the Fermi level the density of states, per eV and atom and averaged over about 0.1 eV, is highest (1.66) at −1.20 eV. It stays above half of that from −2.73 to −0.68 eV, which reaches beyond those 1.5 eV. Within 1.5 eV of the Fermi level it is lowest (0.47) at +0.85 eV.", "The remaining notes are on the crystal's structure and ground state.", "In its magnetic order, a distortion strains the crystal by up to 0.3%, which is averaged out in the structure that is given."]}, "run_times": {"this_property": ["Our DFT code, r²SCAN single point with density of states (16 atoms, 256 k-points, 1,372-point k-mesh for the density of states, spin-polarised): 93 s on 16 vCPUs (AMD EPYC)."]}}